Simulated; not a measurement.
{"formula": "BaSO4", "space_group": "Pnma", "property": "point defect", "of": {"defect": "interstitial Cu"}, "method": {"name": "r²SCAN supercell at one k-point, searched from several starting structures in PBEsol, corrected for its size, and set against HSE06's band edges", "program": "VASP 6.6.1, with our DFT code for the band edges and the permittivity, and pydefect 0.10.1 for the correction", "known_error": "Twenty-nine levels of Ti to Cu, nearly all in tetrahedral semiconductors, were 0.2 eV from measured ones on average, but both in gaps of over 3.5 eV were 0.8 too high; formation energies were 0.5 eV off for Schottky and Frenkel pairs, nearly all in halides, and a like calculation of neutral oxygen vacancies was 0.8 eV off."}, "notes": ["Charges from +3 to −3 were calculated, in a supercell of 96 atoms whose images lie 11.4 Å apart. There, at one mean-value k-point, away from Γ, VASP relaxed 17 defect structures with PBEsol, and then, with r²SCAN, the best at each charge that the defect held. A relaxation stops, often at its first step in the second functional, once it is predicted to gain under 4 meV more in the first or 8 meV in the second, and that gain is counted. One that runs out of steps may have up to 50 meV left. The size correction (after Kumagai and Oba) uses a static permittivity of 8.5 to 16.0 by axis.", "Each charge's spin was chosen at a k-point that splits degenerate levels, and in PBEsol unless another came close there, so a higher one may be the true one. Only its likeliest places were calculated, so a lower one may have been missed. Only the nearest neighbours are listed, so longer bonds may be left out.", "The remaining notes are on the crystal's structure and ground state.", "The gap in r²SCAN is typically 20 to 30% too narrow, by our tests."], "caution": "Some of these results are doubtful; see the notes after them.", "values": {"stable_charges": null, "transition_levels": null, "formation_energy_with_fermi_level_at_valence_band_top_eV": null, "formation_energy_with_fermi_level_in_mid_gap_eV": null}, "structure": {"cell": {"a": 8.905, "b": 5.454, "c": 7.177}, "sites": [["Ba", "4c", 0.1845, 0.25, 0.1578], ["S", "4c", 0.0635, 0.25, 0.6906], ["O", "4c", 0.1851, 0.25, 0.5502], ["O", "4c", 0.4135, 0.25, 0.8941], ["O", "8d", 0.0807, 0.0291, 0.8115]], "relaxed_in": "r²SCAN", "starting_structure": "a measured one from the Crystallography Open Database"}, "ground_state": {"method": "r²SCAN", "program": "our DFT code", "energy_above_hull_meV_per_atom": 0, "magnetic_order": "none"}, "notes_on_the_results": {"notes": ["The band edges are HSE06's, by our DFT code, 8.1 eV apart. Aligned by the mean electrostatic potential, HSE06's valence-band top lies 0.84 eV below r²SCAN's, and its conduction-band bottom 0.32 eV above r²SCAN's, whose gap is 6.96 eV with the supercell's settings. Unless it is said below, a deep level stays put while those edges move, so its depth changes by that edge's shift.", "The defect's levels aren't settled, since at a charge of +3 a run didn't finish or didn't settle.", "The study goes on without counting those runs of the defect, so none of the numbers below is settled. As the Fermi level rises through the gap, the defect's charge goes from +2 to +1, then −1, then −3. (+2/+1) lies 1.57 eV above the valence-band top and 6.55 eV below the conduction-band bottom. (+1/−1) lies 5.51 eV above the valence-band top and 2.61 eV below the conduction-band bottom. It takes more than one electron at once (negative U), and there the charge 0 lies 0.16 eV higher. (−1/−3) lies 5.59 eV above the valence-band top and 2.52 eV below the conduction-band bottom. It takes more than one electron at once (negative U), and there the charge −2 lies 0.34 eV higher.", "At a charge of +1, it has 3 O at 1.90 to 2.11 Å. At a charge of +2, with one unpaired electron and 62% of the atoms' spin on one Cu, it has 4 O at 1.88 to 2.03 Å. At a charge of −1, it has 8 O at 2.69 to 3.07 Å, 3 Ba at 2.94 to 3.05 Å and 2 S at 3.06 Å, and 2 O atoms have moved 1.2 to 1.5 Å away from it. At a charge of −3, it has 2 O at 1.87 to 2.06 Å and 1 S at 2.07 Å, and 4 O atoms have moved 0.8 to 1.0 Å off their sites.", "Formation energy, not settled: 3.06 eV with the Fermi level in mid-gap (−2.57 eV at the valence-band top and −3.15 eV at the conduction-band bottom), under the conditions of growth that favour the defect most, with a chemical potential, counted from the element at 0 K, of 0.00 eV for Cu, in equilibrium with elemental Cu. Where the energy is below zero, the defect would form until it had moved the Fermi level.", "At a charge of −3 the defect can capture a hole from the valence-band top, which frees 5.26 eV. Its luminescence isn't settled, since its levels aren't, so these numbers are only for information. The atoms then move, by 8.7 amu^½ Å in mass-weighted distance, and give 1.48 eV to phonons, so the emission peaks at 3.78 eV. Of that relaxation, 0.46 eV is the correction for the cell's size, mostly for the ions' polarisation beyond it. The motion and its forces are only those within the cell. By the forces that set off that motion, the phonons' mean energy is 38 meV, and so the Huang–Rhys factor is 39. That makes the band 0.56 eV wide at half its height in the cold, and 0.70 eV at 300 K. The two states' parabolas cross 2.4 eV up, which is the classical barrier to capture without light. Any error in HSE06's gap passes into these energies. This capture is at the level (−2/−3), 5.26 eV above the valence-band top and 2.86 eV below the conduction-band bottom. That isn't among the levels above, since the state at a charge of −2 misses being stable by 0.34 eV where it comes nearest. In that state, with one unpaired electron and 92% of the atoms' spin on two O and one S, it has 2 O at 1.87 to 2.05 Å and 1 S at 2.08 Å, and 2 O atoms have moved 1.0 Å away from it.", "At a charge of +3 at least one starting structure didn't settle, or rearranged the whole cell, and is left out. Where Cu has a partly filled d or f shell, its levels are less sure, since r²SCAN misplaces such a shell.", "The remaining notes are on the crystal's structure and ground state.", "Learned potentials relaxed some other structures of this formula and put them higher, and DFT didn't calculate them, so one may still be lower."]}, "run_times": {"this_property": ["Our DFT code, r²SCAN single point (24 atoms, 36 k-points): 12 s on 4 vCPUs (AMD EPYC).", "Our DFT code, HSE06 single point with band energies (24 atoms, 16 k-points, bands at 2 k-points): 74 s on 16 vCPUs (AMD EPYC).", "Our DFT code, r²SCAN single point with band energies (24 atoms, 64 k-points, bands at 4 k-points): 21 s on 4 vCPUs (AMD EPYC).", "Our DFT code, r²SCAN DFPT Γ-point phonons, permittivity and Born charges with their ground state (24 atoms, 36 k-points, further k-points of its own for the field's response): 50 s on 16 vCPUs (AMD EPYC).", "pydefect, finite-size charge corrections, 23 runs: 2 to 3 s each on 4 vCPUs, summing to 52 s.", "Its runs, timed or not, include those on the perfect crystal, and any on an element, but not those behind its hull of competing phases."]}}